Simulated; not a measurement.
{"formula": "Hf2ON2", "space_group": "P1", "property": "point defect", "of": {"defect": "O on N's site", "site": ["N", "1a", 0.5003, 0.2602, 0.0321]}, "method": {"name": "r²SCAN supercell at one k-point, searched from several starting structures in PBEsol, relaxed in VASP, given its energies by single points in our DFT code, corrected for its size, and set against HSE06's band edges", "program": "VASP 6.6.1 for the supercells' structures, with our DFT code for their energies, our DFT code for the band edges and the permittivity, and pydefect 0.10.1 for the correction", "known_error": "This sort of defect wasn't checked systematically, but donors' levels deeper than 0.1 eV were 0.4 eV from measured ones on average, and anion vacancies' 0.6 eV; formation energies were 0.5 eV off for Schottky and Frenkel pairs, nearly all in halides, and a like calculation of neutral oxygen vacancies was 0.8 eV off. All those tests but the oxygen vacancies' had VASP's energies for the supercells, and not our DFT code's. The cells weren't relaxed again in our DFT code, which would usually change the energies only slightly."}, "notes": ["Charges from +1 to −1 were calculated, in a supercell of 80 atoms whose images lie 10.0 Å apart. There, at one mean-value k-point, away from Γ, VASP relaxed 13 defect structures with PBEsol, and then, with r²SCAN, the best at each charge that the defect held. A relaxation stops, often at its first step in the second functional, once it is predicted to gain under 4 meV more in the first or 8 meV in the second, and that gain is counted. One that runs out of steps may have up to 50 meV left. The size correction (after Kumagai and Oba) uses a static permittivity of 24 to 26 by axis. Of three sites it is on the one that is lowest at a charge of +1, by 0.00 and 0.08 eV in PBEsol. Its other charges were started only there, and on another site its levels may differ. Of the 16 sites that N has, only three were calculated.", "The remaining notes are on the crystal's structure and ground state.", "The gap in r²SCAN is typically 20 to 30% too narrow, by our tests."], "caution": "Some of these results are doubtful; see the notes after them.", "values": {"host_band_gap_eV": 3.16, "stable_charges": [1], "further_charges_may_be_stable": true, "transition_levels": [], "formation_energy_with_fermi_level_at_valence_band_top_eV": {"+1": -1.95}, "formation_energy_with_fermi_level_in_mid_gap_eV": -0.37, "growth_for_these_energies": {"favours_the_defect": "most", "chemical_potentials_from_elements_at_0_K_eV": {"O": -4.59, "N": -1.5}, "in_equilibrium_with": ["solid Hf₃N₄ from the Materials Project", "solid Hf₃O₃N₂ from our own calculations", "solid Hf₇N₈ from OQMD"]}, "opposite_growth": {"chemical_potentials_from_elements_at_0_K_eV": {"O": -4.28, "N": -1.03}, "in_equilibrium_with": ["N₂ gas at 1000 K and 1 bar", "solid Hf₃N₄ from the Materials Project", "solid Hf₃O₃N₂ from our own calculations"], "adds_to_formation_energy_eV": 0.16}}, "structure": {"cell": {"a": 8.684, "b": 8.703, "c": 8.708, "alpha": 109.33, "beta": 109.51, "gamma": 109.39}, "sites": [["Hf", "1a", 0, 0, 0], ["Hf", "1a", 0.0101, 0.5, 0.5016], ["Hf", "1a", 0.036, 0.2511, 0.7815], ["Hf", "1a", 0.2265, 0.4716, 0.2614], ["Hf", "1a", 0.2621, 0.2144, 0.4668], ["Hf", "1a", 0.2725, 0.7152, 0.9689], ["Hf", "1a", 0.3003, 0.0375, 0.7523], ["Hf", "1a", 0.4831, 0.7432, 0.7117], ["Hf", "1a", 0.5101, 0.001, 0.4894], ["Hf", "1a", 0.5303, 0.5073, 0.0077], ["Hf", "1a", 0.5488, 0.2533, 0.2856], ["Hf", "1a", 0.7275, 0.9585, 0.2493], ["Hf", "1a", 0.7551, 0.7825, 0.5299], ["Hf", "1a", 0.7696, 0.2968, 0.0369], ["Hf", "1a", 0.7929, 0.5306, 0.7409], ["Hf", "1a", 0.9803, 0.7546, 0.2206], ["O", "1a", 0.0552, 0.9895, 0.766], ["O", "1a", 0.0639, 0.7807, 0.0134], ["O", "1a", 0.2375, 0.7772, 0.7392], ["O", "1a", 0.2675, 0.2704, 0.7287], ["O", "1a", 0.2849, 0.238, 0.2262], ["O", "1a", 0.2885, 0.5127, 0.0482], ["O", "1a", 0.5558, 0.0291, 0.7769], ["O", "1a", 0.7884, 0.2304, 0.2672], ["N", "1a", 0.0089, 0.4627, 0.7349], ["N", "1a", 0.024, 0.5448, 0.2754], ["N", "1a", 0.2409, 0.9575, 0.475], ["N", "1a", 0.2532, 0.4657, 0.5156], ["N", "1a", 0.4645, 0.9669, 0.2257], ["N", "1a", 0.4765, 0.727, 0.45], ["N", "1a", 0.5003, 0.2602, 0.0321], ["N", "1a", 0.5177, 0.7343, 0.9622], ["N", "1a", 0.5436, 0.2743, 0.5446], ["N", "1a", 0.7433, 0.4907, 0.9544], ["N", "1a", 0.7447, 0.7663, 0.7746], ["N", "1a", 0.7518, 0.7271, 0.2706], ["N", "1a", 0.7752, 0.5336, 0.4843], ["N", "1a", 0.7886, 0.047, 0.5361], ["N", "1a", 0.9653, 0.2254, 0.984], ["N", "1a", 0.9786, 0.0157, 0.2351]], "relaxed_in": "r²SCAN", "starting_structure": "a calculated one from the Materials Project"}, "ground_state": {"method": "r²SCAN", "program": "our DFT code", "energy_above_hull_meV_per_atom": 6, "magnetic_order": "none"}, "notes_on_the_results": {"notes": ["Aligned by the mean electrostatic potential, HSE06's valence-band top lies 0.46 eV below r²SCAN's, and its conduction-band bottom 0.25 eV above r²SCAN's, whose gap is 2.45 eV with the supercell's settings. These values leave out spin–orbit coupling, which hardly changes the ground state's gap. Unless it is said below, a deep level stays put while those edges move, so its depth changes by that edge's shift.", "The formation energies and levels are from single points in our DFT code with r²SCAN, at the same k-point, on the structures that VASP relaxed: the perfect cell's and the defect's at charges of +1 and −1. The elements' energies are our DFT code's too, as the chemical potentials are. The structures, the spins and the orbitals that decide which states count are VASP's. So are r²SCAN's own gap and band edges above.", "At a charge of +1, it has 4 Hf at 2.18 to 2.29 Å, where N had 4 Hf at 2.13 to 2.24 Å. At a charge of −1, it has 4 Hf at 2.20 to 2.25 Å, where N had 4 Hf at 2.13 to 2.24 Å.", "These energies put the crystal 3 meV per atom above its competing phases of other formulas, which is within the functional's error, so it is taken as level with them, which narrows the chemical potentials' range or fixes them.", "At a charge of −1 the extra electrons spread widely from each of the search's usual starting structures that settled in PBEsol, whose conduction band lies too low. So four distorted starting structures were relaxed again at a k-point where that band lies 0.51 eV higher. The lowest structure that kept those electrons localised was relaxed in r²SCAN at the usual k-point, and kept them there too.", "At a charge of −1, but for the move of the conduction-band bottom to HSE06's, electrons are bound hardly more deeply than in the perfect crystal, if at all, and may lie on the host. So that charge isn't counted. Whether a charge more negative than +1 is stable isn't known, since that turns on an energy that this method can't give.", "These numbers aren't settled, and are only for information. With the Fermi level at the valence-band top, the formation energy came out at 4.11 eV at a charge of −1. Counted from the valence-band top, the runs put the level (+1/−1) at 3.03 eV.", "N₂ and O₂ are taken as no richer than at 1000 K and 1 bar, and all else is at 0 K. With the Fermi level less than 1.95 eV above the valence-band top its energy is below zero, so it would form until it had pushed the Fermi level back.", "Only the nearest neighbours are listed, so longer bonds may be left out. HSE06 often makes so wide a gap too narrow, by a few tenths of an eV or, in the widest, by over 2 eV, so levels may lie further from one edge or both than is given, and one just inside the true gap may be missed. The edges' error also passes into the formation energies of charged states, and of those with a shallow or localised carrier.", "The remaining notes are on the crystal's structure and ground state.", "The crystal lies 6 meV per atom above another structure of this formula, one from the Materials Project in space group P1 too but with its atoms arranged differently."]}, "run_times": {"this_property": ["Our DFT code, r²SCAN single point (40 atoms, 3×3×3 k-mesh): 17 s on 16 vCPUs (AMD EPYC).", "Our DFT code, HSE06 single point with band energies (40 atoms, 3×3×3 k-mesh, bands at 3 k-points): 11 min on 32 vCPUs (Intel Xeon).", "Our DFT code, r²SCAN single point with band energies (40 atoms, 48 k-points, bands at 4 k-points): 1.7 min on 16 vCPUs (Intel Xeon).", "Our DFT code, r²SCAN DFPT Γ-point phonons, permittivity and Born charges with their ground state (40 atoms, 3×3×3 k-mesh, further k-points of its own for the field's response): 9.5 min on 16 vCPUs (AMD EPYC).", "pydefect, finite-size charge corrections, 14 runs: 1 to 3 s each on 4 vCPUs, summing to 30 s.", "Our DFT code, r²SCAN single point, 3 runs (80 atoms, 1 k-point): from 48 s (charged cell) to 1.8 min on 4 vCPUs (Intel Xeon), summing to 3.8 min.", "Its runs, timed or not, include those on the perfect crystal, and any on an element, but not those behind its hull of competing phases."]}}